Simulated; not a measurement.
{"formula": "KCeSiS4", "space_group": "P2_1", "property": "band gap and magnetic moments under pressure", "method": {"name": "r²SCAN+rVV10, from cells of slightly less and more volume with the shape and atoms relaxed, at 0 K", "program": "dft", "known_error": "In our tests of r²SCAN on nine mostly stiff crystals without moments, the gap's dE/d ln V was on average 1.0 eV from the measured one and its dE/dP 7 meV per GPa, though a soft crystal's error per GPa can be many times that, and those tests say nothing of a magnet's slopes."}, "notes": ["The remaining notes are on the crystal's structure and ground state.", "r²SCAN leaves the 4f electron of trivalent Ce at the Fermi level, which can make an insulator a metal. A partly filled 4f shell has several states in r²SCAN, and a calculation can end in one that is up to 0.1 eV per atom above the lowest.", "r²SCAN+rVV10 can choose the wrong magnetic order, or give one to a crystal that really has none."], "caution": "Some of these results are doubtful; see the notes after them.", "structure": {"cell": {"a": 6.536, "b": 6.608, "c": 8.562, "beta": 107.62}, "sites": [["K", "2a", 0.2253, 0, 0.4328], ["Ce", "2a", 0.2663, 0.0172, 0.9456], ["Si", "2a", 0.2876, 0.4887, 0.1874], ["S", "2a", 0.0935, 0.4893, 0.3429], ["S", "2a", 0.1003, 0.4556, 0.9366], ["S", "2a", 0.4829, 0.7516, 0.2205], ["S", "2a", 0.4852, 0.7495, 0.7659]], "relaxed_in": "r²SCAN+rVV10", "starting_structure": "a calculated one from the Materials Project"}, "values": {"gap_slope_with_pressure_meV_per_GPa": -1.7, "gap_slope_with_log_volume_eV": 0.04, "least_direct_gap_slope_with_log_volume_eV": 0.02, "log_moment_slope_with_log_volume": 0.06, "hydrostatic_bulk_modulus_GPa": 25.3}, "ground_state": {"method": "r²SCAN+rVV10", "program": "dft", "energy_above_hull_meV_per_atom": 0, "band_gap_eV": 0.95, "magnetic_order": "ferromagnetic", "kind_of_order_is_decided_in_this_method": false}, "notes_on_the_results": {"notes": ["With 2% less and more volume (steps of 0.02 in ln V), and the shape and atoms relaxed, in the same magnetic order, the pressure changes by +0.54 and −0.47 GPa, which is a bulk modulus of 25.3 GPa. Each 1% of volume changes a by 0.24%, b by 0.33% and c by 0.38%, and the angles too.", "The r²SCAN+rVV10 gap changes by −1 meV when squeezed and by 0 meV when stretched, so dE/d ln V is 0.04 eV and dE/dP is −1.7 meV per GPa.", "The least direct gap changes by −1 meV when squeezed and by 0 meV when stretched, so its dE/d ln V is 0.02 eV and its dE/dP is −0.9 meV per GPa.", "The integral of the spin density's size, which is 0.16 μB per atom, changes by −0.13% when squeezed and by +0.12% when stretched, so d ln m/d ln V is 0.06. The net moment doesn't change.", "A slope of under 1 eV in the volume is within the method's error, so even its sign is unsure.", "The remaining notes are on the crystal's structure and ground state.", "The magnetic order is undecided, since the lowest states are too close to rank with confidence.", "The gap depends on the order: in r²SCAN+rVV10 and on the same k-points, another state, with opposed spins and no net moment, has a gap that is 0.06 eV wider.", "Beside the open 4f shell of trivalent Ce, the gap in r²SCAN+rVV10 usually opens at the 4f levels, and one of this size was typically a third of HSE06's in our tests."]}, "run_times": {"this_property": ["r²SCAN+rVV10 relaxation in a fixed cell, with its SCF unconverged, 7 runs (14 atoms, 120 k-points, spin-polarised): 3.7 to 5.0 min each on 16 vCPUs (AMD EPYC), summing to 29 min.", "r²SCAN+rVV10 relaxation in a fixed cell, 7 runs (14 atoms, 120 k-points, spin-polarised): from 4.8 min (3 steps) to 14 min (6 steps) on 32 vCPUs (AMD EPYC), summing to 62 min.", "r²SCAN+rVV10 single point with band energies, 3 runs (14 atoms, 120 k-points, bands at 51 k-points, spin-polarised): 4.7 to 5.1 min each on 16 vCPUs (AMD EPYC), summing to 15 min.", "Together these used 45 vCPU-hours."]}}